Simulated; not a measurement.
{"formula": "UNpBr6", "space_group": "C2/m", "property": "electric field gradients and quadrupole couplings", "method": {"name": "r²SCAN+rVV10", "program": "dft", "known_error": "In our tests on 74 crystals, none a known magnet or with a U, 83 quadrupole couplings lay typically 10% from the measured ones, but small ones can be far off, and in four salts with nearly degenerate d orbitals Fe's Mössbauer splittings were mostly 1.6 to 3 times too large."}, "notes": ["The gradients are for atoms at rest. Vzz is the tensor's principal value of largest size. A coupling is the size of eQVzz/h, for the isotope's tabulated quadrupole moment Q (Stone, IAEA, INDC(NDS)-0833, 2021). A site's number counts its element's sites in the structure's order.", "Spin–orbit coupling is left out, which can move the gradients at and beside U and Np. In our tests it moved some heavy elements' by next to nothing, and Bi's in Bi₂Se₃ by over half.", "The gradients are those of the magnetic state, whose order, uneven filling of the orbitals or slight distortion can give a site a gradient or an asymmetry that the structure's symmetry forbids. Where it makes a site's atoms differ, the largest is given. An NQR line leaves out the hyperfine field of that order, which would split it.", "The remaining notes are on the crystal's structure and ground state.", "A partly filled 5f shell has several states in r²SCAN, and a calculation can end in one that is up to 0.1 eV per atom above the lowest, with another gap and another ranking of the magnetic orders.", "The ground state's moments on uranium and neptunium are the spins alone, without the orbital moments that spin–orbit coupling brings. The real moments on uranium and neptunium, and their order, may be quite different, or they may vanish.", "r²SCAN puts the filled 5f levels of uranium and neptunium too high and the empty ones too low, so the real gap may be much wider than r²SCAN's, as it was by 1.5 to 2 eV in our tests of three dioxides.", "r²SCAN+rVV10 can choose the wrong magnetic order, or give one to a crystal that really has none."], "caution": "The crystal's structure or ground state is in some doubt; see the notes after the results.", "values": {"sites": {"U": {"Vzz_1e21_V_per_m2": null}, "Np": {"Vzz_1e21_V_per_m2": null}, "Br1": {"Vzz_1e21_V_per_m2": 14.8, "asymmetry": 0.15, "Vzz_axis": "along its bonds to Np and U", "isotope": "79Br", "quadrupole_coupling_size_MHz": 110, "highest_NQR_line_MHz": 55.5}, "Br2": {"Vzz_1e21_V_per_m2": -9.22, "asymmetry": 0.34, "Vzz_axis": "at 90° to its shortest bond (to Np)", "isotope": "79Br", "quadrupole_coupling_size_MHz": 68.9, "highest_NQR_line_MHz": 35.1}}}, "structure": {"cell": {"a": 7.193, "b": 11.673, "c": 7.201, "beta": 106.57}, "sites": [["U", "2a", 0, 0, 0], ["Np", "2d", 0, 0.5, 0.5], ["Br", "4i", 0.25, 0, 0.7488], ["Br", "8j", 0.2516, 0.1675, 0.2505]], "relaxed_in": "r²SCAN+rVV10", "starting_structure": "a calculated one from the Alexandria database"}, "ground_state": {"method": "r²SCAN+rVV10", "program": "dft", "energy_above_hull_meV_per_atom": 106, "magnetic_order": "antiferromagnetic", "kind_of_order_is_decided_in_this_method": false}, "notes_on_the_results": {"notes": ["In 10²¹ V/m², Vzz comes out as −10.2 (asymmetry 0.12) at U and −13.8 (asymmetry 0.20) at Np. That isn't given as a value, since the f shell may be partly filled, and this calculation can't be relied on for which of its orbitals are filled.", "By Löwdin's projections, Br1's p orbital along the axis of Vzz holds 1.67 electrons, and the two across it 1.84 each on average; Br2's p orbital along the axis of Vzz holds 1.84 electrons, and the two across it 1.74 each on average. These counts move charge from anions to cations, so they compare only between sites with like neighbours, and to about 0.03 electron. In our tests an imbalance of under 0.2 electron followed the gradient poorly.", "The remaining notes are on the crystal's structure and ground state.", "The magnetic order is undecided, since the lowest states are too close to rank with confidence.", "An earlier run with moments ended about 31 meV per atom below the ground state that is given, in a state of the electrons that the final runs didn't find again. So the crystal's energy is probably too high by about that, and the differences between its magnetic orders are in doubt."]}, "run_times": {"this_property": ["r²SCAN+rVV10 single point with electric field gradients (16 atoms, 80 k-points, spin-polarised): 9.2 min on 16 vCPUs (AMD EPYC).", "r²SCAN+rVV10 single point (16 atoms, 80 k-points, spin-polarised): 16 min on 16 vCPUs (Intel Xeon).", "Together these used 6.6 vCPU-hours."]}}